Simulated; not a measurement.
{"film": "amorphous Sn–Zn oxide (Sn:Zn = 1:1)", "atoms_in_a_cell": {"Sn": 31, "Zn": 31, "O": 93}, "method": "Plane-wave PAW calculations in our DFT code, on periodic amorphous cells of 52 to 72 metal atoms, which a learned potential quenched and r²SCAN relaxed. The other methods are single points there, and the nuclei are at rest. DD-PBE0 has 1/ε∞ of exact exchange, and HISS is a double range-separated hybrid. DD-RSH-CAM has Thomas and Fermi's range here, counting any filled outer d shells, which isn't fitted to ε(q) as the published method's is. In the gaps that share is 0.263 and that range 1.29 Å⁻¹, while for ε∞ DD-PBE0's share is 1.11 over r²SCAN's ε∞ of the cell. The structures are from the one k-point (¼, ¼, ¼), and the levels and masses from a 2×2×2 mesh that includes Γ. Permittivities are by perturbation theory, with the field on a shifted 2×2×2 mesh in r²SCAN, and at that one k-point in DD-PBE0, which lowered a hybrid's ε∞ by 1% in a cell of InGaZnO₄. The middle of the smooth cutoff is at 540 eV, or 510 in the hybrids and 570 in TASK, and the ageing's trials were at 330.", "film's_making": "The film is modelled by 6 cubic and periodic cells of 155 atoms, with no surface and no hydrogen of their own. They're fully oxidised (Sn at +4, Zn at +2), so no cation dopes them, and they have no carriers. A learned potential cooled each from a melt, at 30 K/ps from 1,900 to 700 K, at no pressure. Its cations began mixed at random, and cells so small can't show whether they would separate. r²SCAN relaxed the cells to zero pressure, though a cube keeps a shear stress, mostly of 1 to 2 GPa, and aged them: it put a vacancy (neutral, and +2) or a proton at each O, or a hydride beside each metal atom, relaxed, undid that and relaxed again, and kept forms that were over 0.04 eV lower with no O–O or metal–metal bond. A wider search can still find lower ones. A sputtered or ALD film isn't made so, and its structure may differ.", "definitions": "The gap is from the highest filled level to the lowest empty one. The former is a localised tail state, so it isn't a Tauc gap. An edge's zero is the electrostatic potential within 0.5 Å of the O nuclei, less the free atom's, as a mean. It depends on the PAW datasets, so only changes between films in one method mean anything. Those aren't band offsets, since the zero moves with O's neighbours, as a core level does. The mass is the mean of three at the conduction band's minimum, with no carriers. The ions' part is harmonic and at fixed strain, and one soft mode can raise it greatly, so a film's is its cells' median. A metal atom is bonded to each O within 2.6 Å for Sn and 2.5 Å for Zn. The number of atoms that a state is spread over is the inverse of the sum of their shares' squares. Bragg strength is the mean of the three largest |⟨exp(ik·r)⟩|², and crystal-like atoms are counted by Steinhardt's q₆, each for the more ordered of the cations and the anions. A cell that passed 0.35 or 25% was dropped.", "known_errors": "The following tests are of the same methods in amorphous In–Ga–Zn oxides, and not in this film. In one cell of InGaZnO₄, Γ alone gave gaps within 0.05 eV (1.1%) of this mesh's in r²SCAN, TASK, HSE06, PBE0, DD-RSH-CAM and G₀W₀, and finer meshes raised r²SCAN's ε∞ by 0.4%. G₀W₀'s gap there, at Γ, was 21% wider from HSE06 than from r²SCAN. Before any ageing, eight cells of InGaZnO₄ that were three times as large had mean gaps at Γ 11 ± 4% narrower in r²SCAN and 7 ± 2% in HSE06 than eight of 168 atoms (with standard errors). So the gap isn't converged in size, probably since a larger cell holds a deeper tail state. In r²SCAN those cells were 1.3 ± 0.8% denser, and their mean bonds 0.1 to 0.2% longer. For ten cells drawn at random across the films, r²SCAN in VASP (at 600 eV, with its own PAW datasets) gave gaps at Γ 1.2 to 2.7% narrower than our DFT code's, and pressures of 0.8 to 1.1 GPa, which our DFT code's stiffnesses turn into 0.8 to 1.2% more volume. With harder datasets, at 750 eV and Γ alone, one of them had −0.6 GPa.", "lab_check": "Measured amorphous oxides with Sn, Si or Mg were compared with the nearest of our films, or with a mean of two. Films with W, Al, Hf or any other added cation weren't checked, nor were any masses, edges or permittivities. Four densities, of In–Si and In–Sn oxides, were 7.2% off in r²SCAN (root mean square), and their changes by 60% of the measured ones, which misses our bars of 5 and 50%. In–Si's three were 5 to 9% too high and In–Sn's 4% too low, but they were measured in different ways. With no bar set, ours were 16 and 21% denser than an ALD Sn–Zn oxide and SnO₂ from solution. The peaks of nine In–O, Sn–O and Zn–O bond lengths were 0.8% off (root mean square), within our bar of 2%. Against six measured gaps of oxides with Sn or Mg, HSE06's were 17 to 45% too narrow (31% on average), which misses our bar of 15%, r²SCAN's 63% and TASK's 36%, while DD-RSH-CAM's were on average 18% too wide. HISS's and DD-PBE0's were 12 and 15% off, either way (root mean squares). No method gave the changes from film to film better than guessing none, though the papers' ways of reading a gap differ by about as much as their films do. A measured gap is an extrapolated onset, which leaves out the tail states that set these.", "cell": 3, "structure_in_r²SCAN": {"cube's_side_Å": 12.4516, "positions_Å": ["Sn 6.768 11.466 11.064", "Sn 10.501 4.545 12.342", "Sn 5.120 3.440 9.642", "Sn 7.506 8.287 9.575", "Sn 3.429 6.688 5.130", "Sn 3.827 3.928 3.601", "Sn 10.209 10.138 2.399", "Sn 1.445 11.865 5.876", "Sn 3.967 6.740 10.666", "Sn 3.931 3.208 12.438", "Sn 8.536 2.685 5.886", "Sn 10.720 11.232 5.711", "Sn 7.637 2.853 12.340", "Sn 4.015 11.395 7.101", "Sn 8.991 3.027 9.327", "Sn 8.803 10.858 8.234", "Sn 5.855 5.959 1.236", "Sn 6.722 2.003 3.418", "Sn 7.700 11.922 1.675", "Sn 0.355 6.549 6.080", "Sn 11.421 6.087 2.558", "Sn 2.429 3.758 7.090", "Sn 4.075 11.927 0.396", "Sn 0.944 8.047 9.940", "Sn 0.704 2.792 1.468", "Sn 6.957 8.540 3.124", "Sn 5.900 8.587 6.396", "Sn 11.743 3.428 7.552", "Sn 0.491 0.218 11.978", "Sn 6.862 5.636 4.600", "Sn 3.794 9.925 3.476", "Zn 5.575 8.970 0.411", "Zn 5.292 5.911 7.768", "Zn 0.214 12.063 2.965", "Zn 10.324 1.215 3.145", "Zn 1.279 2.604 10.348", "Zn 1.641 11.322 9.248", "Zn 4.732 1.685 6.047", "Zn 11.951 8.385 0.595", "Zn 9.897 7.957 4.758", "Zn 8.500 5.695 7.366", "Zn 6.705 0.832 7.958", "Zn 0.140 9.576 7.365", "Zn 11.250 3.925 4.462", "Zn 11.715 0.473 8.707", "Zn 2.160 9.657 0.468", "Zn 11.164 5.705 9.351", "Zn 2.006 7.104 2.481", "Zn 0.406 9.045 3.813", "Zn 7.423 5.485 10.719", "Zn 3.134 0.986 2.867", "Zn 1.001 5.483 12.179", "Zn 4.244 9.983 10.239", "Zn 8.880 7.715 0.318", "Zn 7.174 11.540 5.238", "Zn 8.863 3.931 2.607", "Zn 0.910 2.213 4.465", "Zn 10.397 8.041 8.036", "Zn 2.944 8.562 7.697", "Zn 10.953 10.287 10.349", "Zn 9.735 0.226 11.121", "Zn 3.924 0.813 9.763", "O 6.631 2.173 5.461", "O 11.978 4.419 1.302", "O 3.611 11.488 9.157", "O 10.156 11.965 9.309", "O 7.006 4.167 9.303", "O 4.451 4.817 11.042", "O 1.569 7.734 4.864", "O 6.740 9.649 4.922", "O 9.679 12.132 2.075", "O 11.451 7.573 9.677", "O 12.416 5.502 4.319", "O 10.131 6.250 0.867", "O 3.303 2.478 10.541", "O 2.132 11.570 12.114", "O 2.156 5.543 6.254", "O 5.678 6.918 9.489", "O 0.162 2.231 11.919", "O 2.067 3.926 0.358", "O 4.691 9.626 7.580", "O 11.277 11.672 11.775", "O 9.869 9.939 4.404", "O 9.053 4.263 10.976", "O 4.619 7.125 0.091", "O 0.857 0.508 9.930", "O 0.872 8.779 11.829", "O 3.315 10.929 5.134", "O 9.397 3.159 0.919", "O 7.985 7.215 11.149", "O 0.250 9.963 9.425", "O 7.187 1.578 1.429", "O 4.096 4.427 8.175", "O 8.800 2.215 3.889", "O 0.518 6.810 1.331", "O 9.862 4.524 8.307", "O 11.039 7.507 6.235", "O 8.245 2.015 7.749", "O 6.207 9.558 10.686", "O 9.975 5.086 3.514", "O 12.229 10.304 2.343", "O 5.782 2.670 11.526", "O 5.111 1.798 8.481", "O 6.999 4.103 3.186", "O 2.006 10.533 7.384", "O 8.479 1.733 10.825", "O 8.103 4.636 5.858", "O 5.709 12.318 6.490", "O 7.128 4.837 0.215", "O 11.889 4.967 11.011", "O 1.957 6.367 10.700", "O 4.149 7.241 6.944", "O 11.190 7.976 3.210", "O 5.040 12.435 11.112", "O 6.943 12.423 3.511", "O 3.982 9.919 12.223", "O 4.619 4.321 1.612", "O 8.140 9.979 2.291", "O 7.080 7.724 1.166", "O 10.214 9.085 0.668", "O 3.407 3.000 5.534", "O 0.168 10.265 5.388", "O 10.511 2.953 5.985", "O 12.178 5.365 7.598", "O 4.445 8.383 4.713", "O 0.703 3.071 6.119", "O 1.096 7.865 7.770", "O 8.152 7.266 4.174", "O 4.900 5.095 4.989", "O 11.862 2.512 3.153", "O 7.345 9.316 7.776", "O 8.780 7.098 8.509", "O 8.369 11.777 12.143", "O 7.280 11.884 9.164", "O 5.859 6.655 3.115", "O 4.725 2.095 3.477", "O 5.329 9.391 2.366", "O 9.083 9.621 9.841", "O 1.583 0.415 4.154", "O 3.114 8.442 9.752", "O 2.308 9.021 2.417", "O 11.267 0.043 4.313", "O 0.709 0.749 1.492", "O 10.503 9.956 7.354", "O 10.944 2.269 8.986", "O 1.187 3.293 8.596", "O 6.638 6.689 6.449", "O 3.575 11.607 2.340", "O 2.962 5.772 3.382", "O 3.648 1.417 0.869", "O 2.151 2.877 2.984", "O 8.795 11.829 6.405", "O 6.070 11.304 0.662", "O 12.163 12.335 6.916", "O 2.909 0.592 6.788"], "greatest_shear_stress_from_being_held_cubic_GPa": 1.9}, "network_in_r²SCAN": {"percent_of_atoms_by_their_number_of_bonds": {"Sn": {"5": 26, "6": 74}, "Zn": {"3": 6, "4": 71, "5": 19, "6": 3}, "O": {"3": 70, "4": 29, "5": 1}}, "bonds'_quartiles_Å": {"Sn–O": [2.025, 2.061, 2.116], "Zn–O": [1.944, 1.991, 2.049]}, "percent_of_linked_polyhedra_that_share": {"a corner": 81, "an edge": 19, "a face": 1}, "radius_of_a_cell's_widest_void_to_the_nuclei_Å": 2.4, "Bragg_strength": 0.19, "percent_of_crystal-like_atoms": 4, "mean_Bader_charges_e": {"Sn": 2.54, "Zn": 1.33, "O": -1.29}}, "edge_states_in_HSE06": {"highest_filled": {"atoms_that_it_is_spread_over": 11, "percent_on": {"Sn": 2, "Zn": 9, "O": 89}}, "lowest_empty": {"atoms_that_it_is_spread_over": 134, "percent_on": {"Sn": 29, "Zn": 18, "O": 53}}}, "warnings_on_these_values": ["permittivities: soft_polar_mode", "DD-PBE0's ε∞: coarse_field_mesh"], "values": {"gap, in eV": {"r²SCAN": 1.31, "TASK": 2.17, "HSE06": 2.4, "HISS": 3.37, "DD-PBE0": 3.23, "DD-RSH-CAM": 4.04}, "valence edge against a reference at the O atoms, in eV": {"r²SCAN": -10.18, "TASK": -10.68, "HSE06": -11.0, "HISS": -12.05, "DD-PBE0": -11.51, "DD-RSH-CAM": -12.32}, "conduction edge against a reference at the O atoms, in eV": {"r²SCAN": -8.87, "TASK": -8.51, "HSE06": -8.6, "HISS": -8.68, "DD-PBE0": -8.28, "DD-RSH-CAM": -8.28}, "electron's effective mass, in m₀": {"r²SCAN": 0.224, "TASK": 0.278, "HSE06": 0.248}, "optical permittivity ε∞": {"r²SCAN": 4.25, "DD-PBE0": 3.79}, "ions' part of the static permittivity": {"r²SCAN": 11.7}, "density, in g/cm³": {"r²SCAN": 6.19}, "mean Sn–O bond, in Å": {"r²SCAN": 2.079}, "mean Zn–O bond, in Å": {"r²SCAN": 2.014}, "mean number of bonds of Sn": {"r²SCAN": 5.74}, "mean number of bonds of Zn": {"r²SCAN": 4.19}, "mean number of bonds of O": {"r²SCAN": 3.31}}, "ageing_in_r²SCAN": {"trials": 1182, "distinct_lower_forms_found,_summed_over_their_rounds": 15, "lower_forms_taken": 4, "each_cell's_fall_in_energy_eV": [0.57], "like_trials_afterwards_at_random_sites": 24, "falls_of_over_0.04_eV_in_those": []}, "note_on_the_runs": "A run of the ageing, or of its test, holds up to about 50 relaxations, of which only the longest gives the steps and atoms below. A figure in a warning there is one run's.", "run_times": ["anneals by molecular dynamics, and relaxations with a learned potential, and not DFT, 3 runs (155 atoms): 110 to 900 s each on one shared H100.", "r²SCAN relaxation of the atoms and the volume, in our DFT code, 5 runs (155 atoms): 52 to 165 s each on 16 vCPUs (Intel Xeon).", "rough r²SCAN relaxations that age the cell, in our DFT code, 396 runs (154 to 156 atoms): 84 to 2,320 s each on 8 vCPUs (AMD EPYC, Intel Xeon).", "r²SCAN relaxations of the ageing's lower forms, in our DFT code, 4 runs (155 atoms): 57 to 245 s each on 16 vCPUs (AMD EPYC, Intel Xeon).", "permittivities by perturbation theory, in r²SCAN and then DD-PBE0, in our DFT code (155 atoms): 94 s on one H100.", "single points in r²SCAN, TASK, HSE06, HISS, DD-PBE0, DD-RSH-CAM, with the search for lower states, in our DFT code (155 atoms): 146 s on one H100.", "effective masses by perturbation theory, in r²SCAN, TASK and HSE06, in our DFT code (155 atoms): 25 s on one H100.", "r²SCAN relaxations that test the cell's ageing, in our DFT code (155 atoms): 3,118 s on 16 vCPUs (Intel Xeon)."]}